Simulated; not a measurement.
{"formula": "Na6CoBr6Cl2", "space_group": "R-3m", "property": "band gap", "method": {"name": "HSE06, without phonons or spin–orbit coupling", "program": "dft", "known_error": "In our tests on 44 magnetic insulators of 3d metals, HSE06 missed the measured gap, mostly an edge of absorption, by 0.7 eV on average, and was usually too wide."}, "notes": ["Whether the gap is direct is judged in the zone of the magnetic cell, which is twice as large as the crystal's primitive cell and folds its bands.", "Excitations within a partly filled d shell can absorb light far below this gap.", "The remaining notes are on the crystal's structure and ground state.", "r²SCAN+U+rVV10 can choose the wrong magnetic order, or give one to a crystal that really has none.", "With a U, an order of the d orbitals can distort a crystal far more than it really does."], "structure": {"cell": {"a": 8.14, "c": 19.834}, "sites": [["Na", "9d", 0.5, 0, 0.5], ["Na", "9e", 0.5, 0, 0], ["Co", "3a", 0, 0, 0], ["Br", "18h", 0.1535, 0.8465, 0.0765], ["Cl", "6c", 0, 0, 0.2499]], "relaxed_in": "r²SCAN+U+rVV10 (U = 2.3 eV on Co)", "starting_structure": "a calculated one, made by putting other elements into a structure from the Materials Project or the Crystallography Open Database and relaxing it with the learned potential PET-OMat"}, "values": {"band_gap_eV": 3.96, "gap_type": "direct", "least_direct_gap_eV": 3.96, "sizes_of_the_largest_moments_within_atomic_spheres_μB": {"Co": 2.71}}, "ground_state": {"method": "r²SCAN+U+rVV10", "program": "dft", "energy_above_hull_meV_per_atom": 18, "band_gap_eV": 3.02, "magnetic_order": "antiferromagnetic"}, "notes_on_the_results": {"notes": ["The remaining notes are on the crystal's structure and ground state.", "The crystal's structure is within 0.1 Å of space group Fm-3m.", "The crystal's relaxation began in space group Fm-3m with 15 atoms in the primitive cell, and didn't keep that symmetry.", "The spins lie 8.1 Å or more apart and hardly couple, so they would be paramagnetic at all but the lowest temperatures."]}, "run_times": {"this_property": ["HSE06 single point with band energies (30 atoms, 8 k-points, bands at 6 k-points, spin-polarised): 81 s on 32 vCPUs (Intel Xeon)."]}}